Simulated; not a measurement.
{"formula": "Tl2ThCl6", "space_group": "P2_1/c", "property": "electric field gradients and quadrupole couplings", "method": {"name": "r²SCAN+rVV10", "program": "dft", "known_error": "In our tests on 74 crystals, 83 quadrupole couplings of various elements lay typically 10% from the measured ones, and within 25% four times in five, though small ones can be far off."}, "notes": ["The gradients are for atoms at rest. Vzz is the tensor's principal value of largest size. A coupling is the size of eQVzz/h, for the isotope's tabulated quadrupole moment Q (Stone, IAEA, INDC(NDS)-0833, 2021). A site's number counts its element's sites in the structure's order.", "Spin–orbit coupling is left out, which can move the gradients at and beside Tl and Th. In our tests it moved some heavy elements' by next to nothing, and Bi's in Bi₂Se₃ by over half.", "We haven't compared a gradient at Tl and Th with measurement, so the known error doesn't cover it.", "The remaining notes are on the crystal's structure and ground state.", "Without spin–orbit coupling, the gap in r²SCAN+rVV10 of a halide of Tl or Pb is typically about 10% too narrow.", "With spin–orbit coupling a gap in r²SCAN+rVV10 is usually too narrow, so it needn't be nearer the real one than the gap without."], "caution": "Some of these results are doubtful; see the notes after them.", "structure": {"cell": {"a": 7.109, "b": 7.843, "c": 12.179, "beta": 123.72}, "sites": [["Tl", "4e", 0.2751, 0.0802, 0.7476], ["Th", "2a", 0, 0, 0], ["Cl", "4e", 0.1657, 0.0204, 0.2581], ["Cl", "4e", 0.2287, 0.7079, 0.0436], ["Cl", "4e", 0.3554, 0.1823, 0.0419]], "relaxed_in": "r²SCAN+rVV10", "starting_structure": "a calculated one from the Alexandria database"}, "values": {"sites": {"Tl": {"Vzz_1e21_V_per_m2": -2.65, "asymmetry": 0.54}, "Th": {"Vzz_1e21_V_per_m2": 3.31, "asymmetry": 0.96, "isotope": "229Th", "quadrupole_coupling_size_MHz": 249, "highest_NQR_line_MHz": 66.2}, "Cl1": {"Vzz_1e21_V_per_m2": 1.56, "asymmetry": 0.82, "Vzz_axis": "at 62° to its shortest bond (to Th)", "isotope": "35Cl", "quadrupole_coupling_size_MHz": 3.09, "highest_NQR_line_MHz": 1.71}, "Cl2": {"Vzz_1e21_V_per_m2": -2.44, "asymmetry": 0.49, "Vzz_axis": "at 67° to its shortest bond (to Th)", "isotope": "35Cl", "quadrupole_coupling_size_MHz": 4.83, "highest_NQR_line_MHz": 2.51}, "Cl3": {"Vzz_1e21_V_per_m2": -0.98, "asymmetry": 0.35, "Vzz_axis": "at 73° to its shortest bond (to Th)", "isotope": "35Cl", "quadrupole_coupling_size_MHz": 1.93, "highest_NQR_line_MHz": 0.987}}}, "ground_state": {"method": "r²SCAN+rVV10", "program": "dft", "energy_above_hull_meV_per_atom": 60, "magnetic_order": "none"}, "notes_on_the_results": {"notes": ["By Löwdin's projections, Cl1's p orbital along the axis of Vzz holds 1.77 electrons, and the two across it 1.80 each on average; Cl2's p orbital along the axis of Vzz holds 1.84 electrons, and the two across it 1.77 each on average; Cl3's p orbital along the axis of Vzz holds 1.81 electrons, and the two across it 1.78 each on average. These counts move charge from anions to cations, so they compare only between sites with like neighbours, and to about 0.03 electron. In our tests an imbalance of under 0.2 electron followed the gradient poorly.", "Where the asymmetry is near 1, Vzz's sign and axis say little.", "The remaining notes are on the crystal's structure and ground state.", "The crystal's relaxation moved far from the starting structure.", "The crystal lies 60 meV per atom above another structure of this formula, one built by analogy with a form of In₂ThBr₆, in space group C2/c."]}, "run_times": {"this_property": ["r²SCAN+rVV10 single point with electric field gradients (18 atoms, 72 k-points): 20 s on 16 vCPUs (Intel Xeon).", "r²SCAN+rVV10 single point (18 atoms, 72 k-points): 21 s on 16 vCPUs (Intel Xeon).", "Together these used 11 vCPU-minutes."]}}